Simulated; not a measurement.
{"what": "Modifying a surface, as before an etch: added O, on bare 4H-SiC(11-20)", "coverage": "1 O atom in the cell, which is 0.9 per nm², or 1/2 for each (1×1) cell of the unreconstructed face", "series": "The coverage changes, through 1, 4, 8, 16, 24 and 32 in the cell.", "method": "Plane-wave PAW DFT in our DFT code, with a smooth cutoff centred on 570 eV, a Γ-centred 3×3 mesh, a dipole correction, and Gaussian smearing of 0.02 eV, extrapolated to zero. Slabs and gases were relaxed in r²SCAN+rVV10. RPBE, rev-vdW-DF2 and HSE06 are single points on the r²SCAN+rVV10 structures and lattice, and of those only rev-vdW-DF2 has dispersion. The cell keeps the untreated lattice, so a modified layer can be strained. Energies have no zero-point, thermal or spin–orbit terms, and none is a barrier. Each slab's energy had a search for lower electronic states, spin-polarised ones included (a lighter one in HSE06). Each gas is the lowest of a few shapes, in each functional's own lowest spin, which needn't be the measured ground state.", "starting_surface": "C₅₆Si₅₆, over 107.2 Å². The slab was cut from the bulk crystal, with 7 atomic layers and a bare, relaxed back. The lowest 3 are held. The best arrangements from annealing with the learned potential PET-MAD-S were at most 0.01 eV lower in DFT.", "search": "Basin hopping with short anneals, on the learned potentials PET-MAD-XS and PET-MAD-S (1.6), which have no spin, tried 4,744 structures, with the added atoms on the surface, in its bonds and beneath it. The lowest structures at a neighbouring coverage (after a further search) and with other added elements were also tried here, first on a learned potential. The surface's own atoms could move, but none was added or lost. A structure didn't count if a molecule had come off, if two like added atoms had bonded, if one lay among the held atoms, or if it stood over 6 Å above the starting top. DFT calculated 5 of them and relaxed 4, with PET-MAD-S choosing the optimiser's steps. The lowest in this cell needn't be the real surface's form, nor one that it can reach.", "known_errors": "This kind's check against measurements passed for structures, and missed for energies and levels. In r²SCAN+rVV10, 25 bond lengths of adatoms on metals, Si and Ge were off by a mean 1.3% (0.03 Å), and the commonest site was right in all 30 layers, though for I on Ni(100) the lowest structure was a rebuilt one, and not the measured overlayer. It overbound H, O, Cl and I on metals by a mean 12% of the bond to the free atom (0.41 eV in 14 cases, against a mark of 8%), and by 28% in the four with a halogen. On those 14, rev-vdW-DF2 erred by 12% and RPBE by 5%. They take the lowest calculated coverage, which can be below the measured one. In r²SCAN+rVV10, eight changes of a work function, ionisation energy or electron affinity were off by a mean 38% (0.51 eV, against a mark of 25%), and 11 of 12 measured signs were right. The largest error was 87% (2.6 eV), for O on diamond, where the search found a rebuilt layer that the real surface needn't have. No binding energy was checked on a semiconductor. Against nine measured enthalpies of reactions among main-group gases, the bare electronic energies were off by a mean 2% (0.16 eV) in r²SCAN+rVV10, 8% in RPBE, 5% in rev-vdW-DF2 and 2% in HSE06. Against four of tungsten's fluorides, which also lack spin–orbit coupling, r²SCAN+rVV10 overbound by a mean 7% (0.9 eV). Removal energies haven't been checked against measurements, and aren't etch rates. They can jump by several eV between coverages, with how well the hole heals. Of about 1,600 whose remaining atoms another calculation also reached, a fifth were over 10% lower with the rest in its lowest known form. RPBE's removal energies can be far below the others'. In one test each on Si, TiN and HfO₂, relaxing the slabs in RPBE at its own volume raised them by 1, 5 and 19% (up to 0.65 eV), which closed under a fifth of that difference. A second search, twice as hard and from another seed, ended over 0.05 eV a cell above or below the first in 3 of 78 plain overlayers, and in 33 of 76 rebuilt layers. Those 33 differed by a median 3% of the mean reaction energy (0.04 eV), and four by over 10%. On the same structures and one k-point, VASP differed from our DFT code by a mean 0.7% in both 173 reaction energies (0.01 eV) and 100 removal energies (0.03 eV). Lower structures can still have been missed. A rebuilt layer's shift of levels depends on the structure that its search ended in, which all the methods share. In 76 such layers a second search moved it by a mean 22% (0.24 eV) in r²SCAN+rVV10, and by up to 2 eV, with a change of sign. It moved 78 plain overlayers' shifts by a mean 4%, and seven of those by 0.05 to 0.5 eV.", "lowest_structure_in_r²SCAN+rVV10": "Back bonds broken in the cell: 1. Added atoms that lie beneath a neighbour: 0. Atoms other than H, N, O, S and halogens that lie over 1.2 Å from the starting places that they best match: 1 C (up to 2.1 Å). New bonds among the surface's own atoms: 1 C–C.", "reaction_energies_eV (negative is downhill)": [{"reaction": "1/2 O₂(g) → O(surface)", "mean_from_the_starting_surface": {"r²SCAN+rVV10": -2.87, "RPBE": -2.53, "rev-vdW-DF2": -2.98, "HSE06": -2.6}, "methods_on_its_sign": "they agree"}, {"reaction": "O(g) → O(surface)", "mean_from_the_starting_surface": {"r²SCAN+rVV10": -5.7, "RPBE": -5.43, "rev-vdW-DF2": -6.06, "HSE06": -5.31}, "methods_on_its_sign": "they agree"}, {"reaction": "H₂O(g) → O(surface) + H₂(g)", "mean_from_the_starting_surface": {"r²SCAN+rVV10": -0.39, "RPBE": -0.17, "rev-vdW-DF2": -0.56, "HSE06": 0.02}, "methods_on_its_sign": "too near zero to tell"}], "taking_off_an_atom": {"about": "The energy to take one atom of the surface into the gas, alone or with ligands from within 5 Å. PET-MAD-S ranked up to 12 unlike atoms that have enough within that reach, mostly with only their own and the nearest others, and DFT relaxed what the easiest of those left behind. That had no further search, so each value is an upper bound on its reaction's energy in this cell. A lone atom was taken from a modified site. Bonds and moves are net changes, since a like atom can drop into the hole. Only these products were tried.", "from_this_surface": [{"leaves_as": "Si(g)", "its_unpaired_electrons_in_r²SCAN+rVV10": 2, "energy_eV": {"r²SCAN+rVV10": 7.66, "RPBE": 6.61, "rev-vdW-DF2": 7.33, "HSE06": 7.34}, "methods_on_the_sign": "they agree", "bonds_cut": {"C–Si": 3, "Si–O": 1}, "net_bonds_gained_by_the_rest": {"C–C": 1, "C–Si": 1, "Si–O": 1}, "atoms_tried": 2, "largest_move_of_the_rest_Å": 1.82}, {"leaves_as": "SiO(g)", "its_unpaired_electrons_in_r²SCAN+rVV10": 0, "energy_eV": {"r²SCAN+rVV10": 5.25, "RPBE": 3.87, "rev-vdW-DF2": 4.85, "HSE06": 5.02}, "methods_on_the_sign": "they agree", "bonds_cut": {"C–Si": 3, "Si–O": 2}, "net_bonds_gained_by_the_rest": {"Si–Si": 1}, "its_ligands": "It had none of its 1 ligand, and took 1 from other atoms.", "atoms_tried": 11, "largest_move_of_the_rest_Å": 0.32, "with_the_rest_in_its_lowest_known_form": {"about": "Another calculation reached a lower structure of the remaining atoms, by taking SiS off the surface with added S (1 in the cell). Getting there from this one may take several hops, which weren't calculated.", "energy_eV": {"r²SCAN+rVV10": 4.59, "RPBE": 3.22, "rev-vdW-DF2": 4.01, "HSE06": 4.33}}}], "from_the_starting_surface": [{"leaves_as": "Si(g)", "its_unpaired_electrons_in_r²SCAN+rVV10": 2, "energy_eV": {"r²SCAN+rVV10": 7.31, "RPBE": 6.17, "rev-vdW-DF2": 6.78, "HSE06": 7.17}, "methods_on_the_sign": "they agree", "bonds_cut": {"C–Si": 3}, "net_bonds_gained_by_the_rest": {"C–C": 2, "C–Si": -2}, "atoms_tried": 3, "largest_move_of_the_rest_Å": 2.42, "with_the_rest_in_its_lowest_known_form": {"about": "Another calculation reached a lower structure of the remaining atoms, by taking SiS off the surface with added S (1 in the cell). Getting there from this one may take several hops, which weren't calculated.", "energy_eV": {"r²SCAN+rVV10": 7.08, "RPBE": 5.91, "rev-vdW-DF2": 6.54, "HSE06": 6.98}}}]}, "the_modified_layer": {"about": "All in r²SCAN+rVV10, as means over each group. For the surface's own atoms, two numbers are the values before and after the modification. Bonds are judged by distance. A back bond joins two of the starting surface's atoms, other than H and terminal groups, and counts as broken once it's 25% longer or another atom has gone into it. ICOHP (more negative for a stronger covalent bond, and not a bond energy) and the bond order ICOBI come from our DFT code's own, still provisional projection, and compare only between bonds of the same elements. Bader's charges are left out where their basins are in doubt. Löwdin's depend on the projection, and show only trends.", "added_atoms": [{"atoms": "1 O, bonded to 2 Si", "height_over_those_Å": 0.57, "Bader_charge_e": -1.67, "Löwdin_charge_e": -0.79, "O–Si": {"length_Å": 1.644, "ICOHP_eV": -8.42, "ICOBI": 0.72}}], "lowest_and_highest_added_atom_over_the_starting_top_Å": [-0.33, -0.33], "mean_distance_to_the_nearest_like_added_atom_Å": {"O": 10.07}, "the_surface's_atoms": [{"atoms": "2 Si, bonded to 1 O of the added atoms", "rise_Å": -0.01, "Bader_charge_e": [2.84, 2.98], "change_of_Löwdin_charge_e": 0.15, "back_bonds_an_atom": {"before": 3.5, "kept": 3.0, "broken": 0.5}, "kept_back_bonds": {"to": "C", "length_Å": [1.84, 1.882], "ICOHP_eV": [-7.78, -7.32], "ICOBI": [0.907, 0.816]}}], "broken_back_bonds_in_the_cell": 1}, "levels_eV": {"about": "The edges are the highest filled and lowest empty levels on the mesh, from the vacuum over the top face. The whole slab's are often states of its untreated back, so the upper half's take only levels with a third or more of their weight above about the starting slab's middle, and can jump by 1 eV or more as a level crosses that share. They are a thin slab's, which may be surface states, and aren't the bulk's ionisation energy or electron affinity.", "edges": {"r²SCAN+rVV10": {"before": {"whole_slab": [-5.64, -4.63], "upper_half": [-5.64, -4.63]}, "after": {"whole_slab": [-5.51, -4.47], "upper_half": [-5.51, -4.09]}}, "HSE06": {"before": {"whole_slab": [-5.95, -4.39], "upper_half": [-5.95, -4.39]}, "after": {"whole_slab": [-5.83, -4.22], "upper_half": [-5.83, -3.94]}}}, "rise_of_the_vacuum_level_over_the_held_atoms'_potential": {"r²SCAN+rVV10": -0.06, "RPBE": -0.05, "rev-vdW-DF2": -0.08, "HSE06": -0.07}}, "other_structures": {"others_that_r²SCAN+rVV10_relaxed_to_within_0.01_to_0.2_eV_a_cell": 1, "some_with_other_sites_or_bonds (which needn't be the next lowest)": [{"r²SCAN+rVV10_energy_above_this_one_eV_a_cell": 0.18, "added_atoms": "1 O bonded to 3 Si. Broken bonds of the surface's own: 1. New ones: 1."}, {"r²SCAN+rVV10_energy_above_this_one_eV_a_cell": 0.79, "added_atoms": "1 O bonded to 1 C and 1 Si. Broken bonds of the surface's own: 0."}]}, "structure": {"about": "Relaxed in r²SCAN+rVV10, in Cartesian Å, and without its 64 deepest atoms.", "cell": [[10.652, 0.0, 0.0], [0.0, 10.068, 0.0], [0.0, 0.0, 29.0]], "added": ["O 1.84 5.42 10.96"], "others": ["C 0.28 7.01 11.90", "Si 1.75 8.26 11.69", "C 0.02 3.34 11.31", "C 5.32 8.22 11.31", "C 5.34 3.19 11.29", "C 9.05 0.68 11.22", "Si 0.04 9.96 11.19", "C 10.42 8.02 11.18", "C 7.09 5.73 11.18", "C 3.61 0.71 11.16", "Si 0.21 5.17 11.14", "Si 9.14 2.45 11.09", "Si 5.18 9.96 11.06", "Si 5.51 4.92 11.05", "Si 6.89 7.45 10.99", "Si 3.76 2.43 10.99", "C 2.60 8.22 9.85", "Si 4.38 7.57 9.84", "Si 0.88 2.57 9.82", "Si 6.24 2.52 9.81", "Si 8.04 0.02 9.78", "C 6.27 0.63 9.77", "C 8.00 3.14 9.76", "C 4.41 5.68 9.76", "Si 8.03 5.02 9.76", "Si 2.68 0.04 9.72", "C 0.91 0.64 9.72", "C 7.95 8.21 9.69", "C 2.67 3.14 9.69", "C 9.78 5.66 9.66", "Si 2.70 4.99 9.64", "Si 9.64 7.50 9.59", "Si 1.76 7.55 8.26", "C 5.28 8.17 8.21", "C 5.35 3.13 8.20", "C 0.02 3.13 8.19", "Si 8.89 2.51 8.19", "C 7.12 5.64 8.18", "C 8.88 0.62 8.18", "Si 5.33 10.05 8.18", "C 10.64 8.19 8.18", "Si 10.65 0.02 8.18", "Si 5.35 5.02 8.18", "C 1.79 5.66 8.17", "Si 7.05 7.54 8.16", "C 3.56 0.61 8.16", "Si 3.57 2.49 8.15", "Si 0.01 5.01 8.15"]}, "second_search": {"method": "A random sample of series was searched again, twice as hard and from another seed, with the same DFT. The rest of this record is the first search's.", "lowest_structure_in_r²SCAN+rVV10": "Back bonds broken in the cell: 1. Added atoms that lie beneath a neighbour: 0. Atoms other than H, N, O, S and halogens that lie over 1.2 Å from the starting places that they best match: 1 C (up to 2.1 Å). New bonds among the surface's own atoms: 1 C–C.", "mean_energy_of 1/2 O₂(g) → O(surface), eV": {"r²SCAN+rVV10": -2.87, "RPBE": -2.53, "rev-vdW-DF2": -2.98}, "rise_of_the_vacuum_level_eV": {"r²SCAN+rVV10": -0.06, "RPBE": -0.05, "rev-vdW-DF2": -0.08}}, "run_times": ["r²SCAN+rVV10 relaxation of the starting surface in our DFT code, with other functionals' single points (112 atoms): 855 s on 16 vCPUs (Intel Xeon).", "r²SCAN+rVV10 relaxations of a gas in our DFT code, with other functionals' single points, 6 runs (1 to 3 atoms): 29 to 800 s each on 8 vCPUs (AMD EPYC).", "relaxations with the treatment undone, on the learned potential PET-MAD-S (1.6): 39 s on 16 vCPUs (AMD EPYC 9755).", "r²SCAN+rVV10 relaxations of the surfaces that products leave behind, in our DFT code, with other functionals' single points, 2 runs (111 atoms): 4,092 to 7,984 s each on 16 vCPUs (Intel Xeon).", "HSE06 single points in our DFT code, from r²SCAN+rVV10's states, 2 runs (112 atoms): 55 to 79 s each on one H100.", "basin hopping on the learned potentials PET-MAD-XS and PET-MAD-S (1.6), 5 runs (113 atoms): 1,209 to 3,100 s each on 16 vCPUs (AMD EPYC, Intel Xeon).", "r²SCAN+rVV10 relaxations of a coverage's candidates in our DFT code, with other functionals' single points, 2 runs (113 atoms): 2,436 to 3,652 s each on 16 vCPUs (AMD EPYC, Intel Xeon).", "relaxations with a learned potential, and not DFT, 2 runs (113 atoms): 1 to 2 s each on one shared H100."]}